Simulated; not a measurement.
{"formula": "Cs3AuS", "space_group": "Pnma", "property": "electric field gradients and quadrupole couplings", "method": {"name": "r²SCAN+rVV10", "program": "dft", "known_error": "These runs use's own PAW data, which differ from the ground state's."}, "notes": ["The gradients are for atoms at rest. Vzz is the tensor's principal value of largest size. A coupling is the size of eQVzz/h, for the isotope's tabulated quadrupole moment Q (Stone, IAEA, INDC(NDS)-0833, 2021). A site's number counts its element's sites in the structure's order.", "Spin–orbit coupling is left out, which can move the gradients at and beside Au. In our tests it moved some heavy elements' by next to nothing, and Bi's in Bi₂Se₃ by over half.", "The remaining notes are on the crystal's structure and ground state.", "The gap in r²SCAN+rVV10 is typically 20 to 30% too narrow, by our tests."], "structure": {"cell": {"a": 8.674, "b": 5.271, "c": 18.425}, "sites": [["Cs", "4c", 0.0097, 0.25, 0.1007], ["Cs", "4c", 0.1506, 0.25, 0.7185], ["Cs", "4c", 0.3629, 0.25, 0.9517], ["Au", "4c", 0.1311, 0.25, 0.3025], ["S", "4c", 0.2695, 0.25, 0.5514]], "relaxed_in": "r²SCAN+rVV10", "starting_structure": "a calculated one from the Alexandria database"}, "values": {"sites": {"Cs1": {"Vzz_1e21_V_per_m2": 3.62, "asymmetry": 0.58, "isotope": "133Cs", "quadrupole_coupling_size_MHz": 0.3, "highest_NQR_line_MHz": 0.062}, "Cs2": {"Vzz_1e21_V_per_m2": 5.33, "asymmetry": 0.05, "isotope": "133Cs", "quadrupole_coupling_size_MHz": 0.442, "highest_NQR_line_MHz": 0.095}, "Cs3": {"Vzz_1e21_V_per_m2": 10.4, "asymmetry": 0.4, "isotope": "133Cs", "quadrupole_coupling_size_MHz": 0.86, "highest_NQR_line_MHz": 0.181}, "Au": {"Vzz_1e21_V_per_m2": 3.72, "asymmetry": 0.68, "Vzz_axis": "along b", "isotope": "197Au", "quadrupole_coupling_size_MHz": 49.2, "highest_NQR_line_MHz": 26.4}, "S": {"Vzz_1e21_V_per_m2": 0.9, "asymmetry": 0.28, "isotope": "33S", "quadrupole_coupling_size_MHz": 1.52, "highest_NQR_line_MHz": 0.767}}}, "ground_state": {"method": "r²SCAN+rVV10", "program": "dft", "energy_above_hull_meV_per_atom": 53, "magnetic_order": "none"}, "notes_on_the_results": {"notes": ["By Löwdin's projections in the DFT code, Au's d orbitals hold 9.82 electrons, and dxy + dx²−y² − (dxz + dyz)/2 − dz² is +0.01, with z along the axis of Vzz. These counts move charge from anions to cations, so they compare only between sites with like neighbours, and to about 0.03 electron. A positive imbalance makes Vzz more positive, but uneven p orbitals, which aren't counted, often outweigh it.", "The gradient at Au is less sure than the known error says. Those of linear gold(I) were 11 to 38% too small, and those of square-planar gold(III) up to 1.9 mm/s off, most of all where the measured one is near zero."]}, "run_times": {"this_property": ["r²SCAN+rVV10 single point with electric field gradients (20 atoms, 48 k-points): 62 s on 4 vCPUs (Intel Xeon).", "r²SCAN+rVV10 single point (20 atoms, 48 k-points): 36 s on 16 vCPUs (Intel Xeon).", "Together these used 14 vCPU-minutes."]}}